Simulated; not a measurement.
{"formula": "RbAg2SbS4", "space_group": "P3_221", "property": "an insulator's quasiparticle gap, with spin–orbit coupling", "method": {"name": "G₀W₀ with spin–orbit coupling, starting from the crystal as relaxed in r²SCAN+rVV10", "program": "dft", "run_in": "G₀W₀ with spin–orbit coupling", "as_run": ["G₀W₀ from r²SCAN, by the DFT code, on the structure that r²SCAN+rVV10 relaxed in the DFT code, with the screening's full dependence on frequency and without phonons. Each band edge is then moved as spin–orbit coupling moves it in r²SCAN."], "by_quantity": ["band gap, least direct gap: G₀W₀ from r²SCAN, plus r²SCAN's shift by spin–orbit coupling"], "in_general": "One step of many-body perturbation theory corrects the band edges, usually r²SCAN's. With elements beyond Ni, each then moves as spin–orbit coupling moves it in r²SCAN. Excitons and phonons are left out. On 23 heavy-atom crystals it missed measured gaps by 0.2 eV on average and 0.9 at worst, mostly too wide. Beyond those, CsF's was 0.8 too narrow. Those tests extrapolated the basis, where this calculation takes the DFT code's correction for it, and their errors needn't hold where compact d or f levels form a band edge. The DFT code calculates the quasiparticle levels, and r²SCAN's with and without the coupling. Our own scripts extrapolate the first in k-points, apply the DFT code's correction for the incomplete basis, interpolate them onto the crystal's denser bands, and add the coupling's effect.", "caveats": ["No parameter was fitted to measurement, but r²SCAN is G₀W₀'s usual start here because it came nearest to measured gaps in tests, which may have included this crystal."]}, "notes": ["G₀W₀ from r²SCAN, by the DFT code, on the structure that r²SCAN+rVV10 relaxed in the DFT code, with the screening's full dependence on frequency and without phonons. Each band edge is then moved as spin–orbit coupling moves it in r²SCAN."], "caution": "Some of these results are doubtful; see the notes after them.", "structure": {"cell": {"a": 6.617, "c": 16.616}, "sites": [["Rb", "3a", 0.4462, 0, "2/3"], ["Ag", "6c", 0.0952, 0.3912, 0.5719], ["Sb", "3b", 0.2795, 0, "1/6"], ["S", "6c", 0.0189, 0.4969, 0.948], ["S", "6c", 0.0948, 0.7605, 0.5071]], "relaxed_in": "r²SCAN+rVV10", "starting_structure": "a measured one from the Crystallography Open Database"}, "values": {"band_gap_by_G₀W₀_plus_r²SCAN's_shift_by_spin–orbit_coupling_in_eV": 2.09, "least_direct_gap_by_G₀W₀_plus_r²SCAN's_shift_by_spin–orbit_coupling_in_eV": 2.21, "excess_of_the_least_direct_gap_over_the_band_gap_by_G₀W₀_plus_r²SCAN's_shift_by_spin–orbit_coupling_in_eV": 0.12}, "notes_on_the_results": {"notes": ["Band gap in G₀W₀, with spin–orbit coupling: 2.09 eV, indirect, from A to Γ. At their nearest, the two edges' k-points lie 0.19 Å⁻¹ apart. The least direct gap is 2.21 eV, at a point near k = (0, 0, 0.09). Here k is in the reciprocal axes of the conventional cell. Without the coupling the band gap is 2.10 eV. The steps and the error that follow are of that gap.", "In r²SCAN without rVV10, G₀W₀'s two edge states lie 1.05 eV apart. With bare exact exchange in place of r²SCAN's exchange and correlation they would lie 8.0 eV apart, so screening takes back 5.9 eV. The quasiparticles' weights Z are 0.74 at the top and 0.77 at the bottom.", "Convergence: 9 k-points, with the screening and the empty bands cut off at 100 eV, give an unconverged 1.78 eV between the final edge states. Extrapolating the mesh, from 4 and 9 points, changes that by +0.07 eV. The DFT code's own correction for the incomplete basis, taken from two further runs on that finer mesh, one without it and one with it and with the program's own choice of bands and screening cutoff, changes those states' separation by +0.25 eV. An edge lies between the mesh's points, where the correction is interpolated. The numerical error is about ±0.26 eV, mostly from the basis. That error's share from the basis isn't measured for this crystal, but is taken as 40% of the correction, and at least 0.25 eV.", "The compact d levels of Ag converge very slowly with the basis in GW, so where they form a band edge, the gap rests on the DFT code's correction for that basis, and may be off by a few tenths of an eV."], "on_the_method": {"caveats": ["The compact d levels of Ag converge very slowly with the basis in GW, so where they form a band edge, the gap rests on the DFT code's correction for that basis, and may be off by a few tenths of an eV.", "An edge lies between the mesh's points, where the correction is interpolated. The numerical error is about ±0.26 eV, mostly from the basis. That error's share from the basis isn't measured for this crystal, but is taken as 40% of the correction, and at least 0.25 eV."], "uncertainty_of_the_calculation": {"band gap": "0.26 eV"}}}, "run_times": {"this_calculation": ["G₀W₀@r²SCAN quasiparticle energies with their ground state (24 atoms, 4 k-points, 1,560 bands, 100 eV screening cutoff): 67 s on 4 vCPUs (AMD EPYC).", "G₀W₀@r²SCAN quasiparticle energies with their ground state (24 atoms, 9 k-points, 1,560 bands, 100 eV screening cutoff): 74 s on 16 vCPUs (Intel Xeon).", "G₀W₀@r²SCAN quasiparticle energies without the basis correction, with their ground state (24 atoms, 9 k-points, 1,560 bands, 100 eV screening cutoff): 43 s on 16 vCPUs (Intel Xeon).", "G₀W₀@r²SCAN quasiparticle energies with the basis correction, with their ground state (24 atoms, 9 k-points, 885 bands, 101 eV screening cutoff): 53 s on 16 vCPUs (Intel Xeon).", "r²SCAN+rVV10 single point with band energies, 2 runs (24 atoms, 36 k-points): 20 s (bands at 1 k-point) and 33 s (bands at 2 k-points) on 4 vCPUs (AMD EPYC).", "r²SCAN single point, 2 runs (24 atoms): 26 s (36 k-points) and 47 s (72 k-points) on 4 vCPUs (AMD EPYC).", "r²SCAN single point with band energies, 2 runs (24 atoms, 36 k-points): 20 s (bands at 18 k-points) and 55 s (bands at 33 k-points) on 16 vCPUs.", "r²SCAN single point with band energies, 3 runs (24 atoms, 36 k-points, bands at 6 k-points): 30 to 36 s each on 4 vCPUs (AMD EPYC), summing to 1.7 min.", "r²SCAN+SOC single point with band energies (24 atoms, 36 k-points, with a search for the band edges over many further k-points): 79 s on 16 vCPUs (Intel Xeon).", "Together these used 1.8 vCPU-hours."]}}